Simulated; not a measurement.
{"formula": "TlGd(SeO4)2", "space_group": "P-3m1", "property": "relaxed structure and formation energy", "method": {"name": "r²SCAN", "program": "our DFT code", "known_error": "On oxides and halides in our tests, it missed measured formation enthalpies by 0.07 eV per atom and volumes by 1% on average. Its competing phases and elements may have used any of our builds. Put on one zero, their energies agreed within 0.13 meV per atom in nine of ten, but about one magnetic run in fifty ended in another state."}, "notes": ["The values with spin–orbit coupling rest on a further run, with no atom moved and the spins started along c. All the others leave it out. In our tests on six compounds, our DFT code and VASP differed by 0.01 eV per atom on average in the coupling's effect on the formation energy.", "The hull is built from a list of measured and predicted phases of these elements, in the same method. Most of those were relaxed by a learned potential and then loosely by DFT, which in a few left the potential's cell as it was.", "Without spin–orbit coupling, which lowers free atoms of Tl, Pb, Bi and Po, the cohesive energy is too high.", "A label such as O1 counts that element's sites, in the structure's order.", "Our list of phases has no other structure of this formula, so none was compared.", "The gap in r²SCAN is typically 20 to 30% too narrow, by our tests.", "r²SCAN can choose the wrong magnetic order, or give one to a crystal that really has none."], "caution": "Some of these results are doubtful; see the notes after them.", "structure": {"cell": {"a": 5.717, "c": 7.927}, "sites": [["Tl", "1a", 0, 0, 0], ["Gd", "1b", 0, 0, 0.5], ["Se", "2d", "1/3", "2/3", 0.2448], ["O", "2d", "1/3", "2/3", 0.0415], ["O", "6i", 0.178, 0.822, 0.3204]], "relaxed_in": "r²SCAN", "before_relaxation": {"source": "a calculated one from the Open Quantum Materials Database", "space_group": "P-3m1", "cell": {"a": 5.716, "c": 7.516}, "sites": [["Tl", "1a", 0, 0, 0], ["Gd", "1b", 0, 0, 0.5], ["Se", "2d", "1/3", "2/3", 0.2325], ["O", "2d", "1/3", "2/3", 0.0144], ["O", "6i", 0.1768, 0.8232, 0.3151]]}}, "values": {"formation_energy_eV_per_atom": -1.454, "energy_above_hull_meV_per_atom": 3, "cohesive_energy_eV_per_atom": 4.28, "band_gap_eV": 4.69, "gap_is_direct": false, "least_direct_gap_eV": 4.77, "density_g_per_cm3": 4.79, "volume_Å3_per_atom": 18.7, "magnetic_order": "ferromagnetic", "kind_of_order_is_decided_in_this_method": false, "net_moment_μB_per_formula_unit": 7.0, "formation_energy_with_spin_orbit_eV_per_atom": -1.435, "band_gap_with_spin_orbit_eV": 4.62, "dimensions_of_bonding": 3, "is_polar": false, "nearest_neighbours_Å": {"Se–O": 1.61, "Gd–O": 2.27, "Tl–O": 3.09}, "neighbours": {"Tl": "12 O (6 at 3.09 and 6 at 3.32 Å)", "Gd": "6 O at 2.27 Å [GdO₆ octahedron, angles 85 to 95°]", "Se": "4 O (1 at 1.61 and 3 at 1.65 Å) [SeO₄ tetrahedron]", "O1": "1 Se at 1.61 Å and 3 Tl at 3.32 Å", "O2": "1 Se at 1.65 Å, 1 Gd at 2.27 Å and 1 Tl at 3.09 Å"}, "shortest_distances_of_other_pairs_Å": {"Tl–Gd": 3.96}, "lowest_mixture_of_other_formulas": [{"formula": "Gd2(SeO4)3", "space_group": "R-3c", "share_of_atoms": 0.708, "formation_energy_eV_per_atom": -1.682, "structure_is_by_analogy": true}, {"formula": "Tl2SeO4", "space_group": "P2_12_12_1", "share_of_atoms": 0.292, "formation_energy_eV_per_atom": -0.91, "structure_is_from": "the Materials Project"}], "energy_above_that_mixture_meV_per_atom": 3}, "notes_on_the_results": {"notes": ["DFT reaches this structure both by itself and after a learned potential has taken the relaxation's first steps. No distortion of lower symmetry was looked for, except any that an order of spins or orbitals brings, so the crystal may be unstable against one.", "Another state ties with parallel spins, which are shown by convention.", "The lowest orders that were compared lie within 1 meV per magnetic atom of each other, so in this method the crystal would order only below about 10 K, if at all, unless other pairs of spins couple more strongly.", "Through its 12 O, Tl shares faces with 2 Gd, and edges with 6 Tl and 6 Se. Through its 6 O, Gd shares faces with 2 Tl, and corners with 6 Se. Through its 4 O, Se shares edges with 3 Tl, and corners with 3 Gd.", "The formation energy is relative to hcp Tl, ferromagnetic hcp Gd, trigonal Se and O₂ molecules.", "The magnetic order is undecided, since the lowest states are too close to rank with confidence.", "The gap depends on the order: in r²SCAN and on the same k-points, another state, with opposed spins and no net moment, has a gap that is 0.10 eV wider.", "The band gap is indirect, from H to A. Both edges of the gap belong to the majority spin. The least direct gap within one spin lies at A."]}, "run_times": {"relaxation_and_ground_state": ["The learned potential PET-OMat, first guess at the structure, which DFT may not use (12 atoms): 11 s on 4 vCPUs (Intel Xeon).", "Our DFT code, r²SCAN single point, 6 runs (spin-polarised): from 9 s (12 atoms, 36 k-points, light settings) to 16 s (24 atoms, 18 k-points, light settings) on 4 vCPUs (Intel Xeon), summing to 73 s.", "Our DFT code, r²SCAN single point (24 atoms, 24 k-points, spin-polarised, light settings): 22 s on 16 vCPUs (Intel Xeon).", "Our DFT code, r²SCAN relaxation, 4 runs (spin-polarised): from 9 s (12 atoms, 240 k-points, 2 steps) to 29 s (12 atoms, 48 k-points, 7 steps) on 16 vCPUs, summing to 69 s.", "Our DFT code, r²SCAN relaxation (12 atoms, 36 k-points, spin-polarised, 6 steps): 23 s on 4 vCPUs (Intel Xeon).", "Our DFT code, r²SCAN single point with band energies, 2 runs (12 atoms, 288 k-points, spin-polarised): 6 s (bands at 11 k-points) and 7 s (bands at 39 k-points) on 16 vCPUs (AMD EPYC).", "Our DFT code, r²SCAN single point with band energies (12 atoms, 36 k-points, bands at 12 k-points, spin-polarised): 14 s on 4 vCPUs (Intel Xeon).", "Our DFT code, r²SCAN+SOC single point with band energies (12 atoms, 36 k-points, bands at 12 k-points): 17 s on 16 vCPUs (Intel Xeon).", "Together these used 40 vCPU-minutes."]}}